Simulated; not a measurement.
{"step": "Cu(cyclo[CCHCHCHCH])(P(CH3)3)* → Cu(P(CH3)3)* + cyclo[CCHCHCHCH]*", "face": "η₂-CuAl(001)", "about": "Part of a network of reactions for the thermal atomic layer deposition of CuAl on itself. The slab was cut from the crystal at rev-vdW-DF2's lattice (a = 12.064, b = 4.085, c = 6.914 Å), and is 11.3 Å thick, with its lowest 70% of atoms held and Al and Cu outermost. That cell is monoclinic, with β = 124.9°. In rev-vdW-DF2 it had the lowest surface energy of 43 endings of 6 low-index faces that aren't polar, each in its smallest cell, at chemical potentials midway between those of the film's equilibria with its two neighbouring solids. In rev-vdW-DF2's tests of this slab with Cl, CO and an adatom, a finer k-mesh than the energies' moved an energy of adsorption by up to 0.02 eV (1.6%), a wider cell (where the site was the same) by 0.01 eV (1.1%), and more held layers by 0.05 eV (3.6%), where the percentages are of those energies' mean size. The film is taken to be this form of the crystal, though it may grow in another, or be amorphous.", "method": "Plane-wave PAW DFT in our DFT code. rev-vdW-DF2 made the structures and vibrations, from starts that learned potentials proposed, and r²SCAN+rVV10, optB88-vdW and RPBE are single points on those structures. optB88-vdW is close kin to rev-vdW-DF2, so their agreement shows little, and RPBE has no dispersion, so it binds large fragments too weakly. A star marks what is adsorbed. Each fragment is alone in its cell on a clean face, where a film that grows is crowded and rough. Energies are electronic, with no zero-point energy unless they say so. The slab is Al72Cu66, with its lowest 96 atoms held, in a cell of 1.48 nm² by 30 Å, with a dipole correction. Its k-mesh is 2×2 shifted for structures and 3×3 shifted for energies, which are extrapolated from a Gaussian smearing of 0.2 eV. Each energy had a search for lower electronic states. rev-vdW-DF2's also tested for a magnet, and the other methods have spin only where it found one. Wavenumbers are with the slab held still, so by the reduced mass the stretch of a bond to one of its atoms is too low, by up to about half where that atom is much the lighter. Reactants and products are each at their lowest found, and apart, from runs that aren't among those timed here. Atoms count as bonded within 1.22 times the sum of their covalent radii plus 0.1 Å, and hollows of different stacking aren't told apart.", "search": "The learned potential PET-MAD began 32 scans, and refined the lowest, which it also tried at 24 other places. Another learned potential climbed from 32 copies of the lowest tops. DFT tried 3 of the lowest paths, and a lower one may exist. Moves between sites and conformers are taken to be faster than the step. One calculator jumped between all these structures, which is the likely cause of any warning on its trajectory's energy.", "known_errors": ["Against 15 barriers of small molecules on Ru, Rh, Ir and NiAl, derived from measurements (three are those of functionals that match molecular beams, one of them RPBE), the mean absolute error was 0.41 eV (46% of the mean size) in rev-vdW-DF2, 0.50 (55%) in r²SCAN+rVV10, 0.35 (39%) in optB88-vdW and 0.16 (18%) in RPBE. On average rev-vdW-DF2 put the 7 from the gas 0.56 eV (77%) too low, the 5 splittings on the surface 0.29 eV (31%) too low and the 3 recombinations 0.28 eV (22%) too high. In rev-vdW-DF2, 29 differences between them of over 0.2 eV (0.87 on average) were 58% off, and 86% had the right sign. So rev-vdW-DF2 missed our pass mark (0.2 eV and 25%, with differences under 50% off and 85% right in sign). RPBE met it. Trends between faces are barely tested. No measured case had a halogen, a precursor or a large ligand, or was on Mo or a silicide.", "In all 26 whole reactions that were checked against tabulated enthalpies (of metal halides, carbonyls and RuO₄), all four methods put the way from the gaseous precursor to the film too far uphill, by a mean 1.6 to 1.9 eV a molecule (47% to 57% of the mean size). Their spread doesn't show this error, and how it's shared among the steps is unknown.", "A random 162 steps were searched again on PET-MAD alone, about three times as hard and from another seed. In rev-vdW-DF2 its top was over 0.1 eV lower (about 14% of a typical barrier) in 24, and that much higher in 11. Only 10 of the lower ones were converged saddles that lead to the products, and those were at most 0.5 eV lower.", "As a test of the program alone, VASP made r²SCAN+rVV10 single points on the same structures for 1099 steps of smaller fragments without spin. Its barriers differed from our DFT code's by a mean 0.004 eV (0.6% of their mean size), and by at most 0.03."], "outcome": "The top is a saddle that was converged on DFT's forces, with a negative curvature along its mode. DFT relaxations from its two sides gave the structures before and after it. Those could stop at 0.05 eV/Å, so either may be a shelf and no true minimum.", "reaction_energy_eV": {"rev-vdW-DF2": -0.25, "r²SCAN+rVV10": -0.11, "optB88-vdW": -0.29, "RPBE": -0.35, "range": "0.24 eV, 96% of their mean size (0.18 eV without RPBE)", "signs": "agree"}, "in_rev-vdW-DF2": {"apart": {"Cu(cyclo[CCHCHCHCH])(P(CH3)3)*": "Cu to 3 Al and 2 Cu; C to 1 Al (×2)", "Cu(P(CH3)3)*": "Cu to 3 Al and 2 Cu", "cyclo[CCHCHCHCH]*": "C to 1 Al (×3)"}, "along_the_path": {"before": {"eV_against_the_top_on_the_structures_mesh": -0.43, "parting_Cu1–C15_Å": 2.0, "bonded": "Cu to 2 Al and 2 Cu; C to 1 Al (×2)"}, "top": {"eV_against_the_top_on_the_structures_mesh": 0.0, "parting_Cu1–C15_Å": 2.44, "bonded": "Cu to 2 Al and 2 Cu; C to 1 Al (×3)"}, "after": {"eV_against_the_top_on_the_structures_mesh": -0.24, "parting_Cu1–C15_Å": 3.33, "bonded": "Cu to 3 Al and 2 Cu; C to 1 Al (×2)"}}, "at_the_top": {"bonds_to_the_slab_Å": {"Cu1–Cu(s)": [2.4, 2.67], "Cu1–Al(s)": [2.48, 2.54], "C15–Al(s)": [2.08], "C16–Al(s)": [2.39], "C22–Al(s)": [2.33]}, "own_bonds_Å": {"Cu1–P6": 2.23, "C2–P6": 1.83, "P6–C7": 1.83, "P6–C11": 1.83, "C15–C16": 1.44, "C16–C18": 1.44, "C18–C20": 1.39, "C15–C22": 1.45, "C20–C22": 1.44}, "bader_charge_e": -1.37, "bader_charges_e": {"Cu1": -0.15, "C2": -0.54, "P6": 1.56, "C7": -0.53, "C11": -0.55, "C15": -0.66, "C16": -0.33, "C18": -0.09, "C20": -0.07, "C22": -0.37}, "work_function_eV": {"clean": 4.1, "with_it": 3.23}, "d_band_centre_of_the_bonded_atoms_when_clean_eV": -3.66, "largest_move_of_a_slab_atom_Å": 0.45, "wavenumbers_cm-1": "56i 35 36 45 52 78 105 116 131 147 164 183 194 206 208 211 221 246 248 256 331 556 594 646 650 714 717 723 759 775 820 825 827 828 851 935 937 940 991 1006 1042 1093 1127 1249 1269 1271 1291 1300 1345 1393 1399 1403 1408 1411 1422 1432 2931 2933 2943 2977 3011 3012 3021 3026 3027 3036 3059 3106 3127", "structure_Å": "Cu1 0.00 0.00 1.40; C2 0.12 2.65 3.63; H3 1.22 2.67 3.51; H4 -0.14 3.01 4.64; H5 -0.31 3.32 2.87; P6 -0.52 0.96 3.35; C7 0.09 0.02 4.81; H8 1.18 -0.09 4.74; H9 -0.34 -0.99 4.79; H10 -0.18 0.52 5.75; C11 -2.30 1.14 3.69; H12 -2.75 1.80 2.93; H13 -2.79 0.15 3.61; H14 -2.47 1.55 4.69; C15 1.77 -1.62 1.82; C16 2.64 -2.70 2.18; H17 2.34 -3.75 2.19; C18 3.83 -2.18 2.83; H19 4.64 -2.79 3.23; C20 3.75 -0.80 2.83; H21 4.49 -0.11 3.23; C22 2.51 -0.43 2.19; H23 2.08 0.56 2.37; Cu(s) 0.50 -0.07 -1.22; Al(s) 0.56 -2.18 0.22; Al(s) -1.00 1.63 -0.18; Cu(s) -1.67 -0.80 -0.12; Al(s) 3.91 -3.08 0.19; Al(s) 2.76 0.60 0.11"}}, "notes": ["Whatever has over nine atoms other than H is in a wider cell than the rest. Each energy is taken against its own cell's clean slab."], "run_times": ["a search for a fragment's poses with the learned potential PET-MAD (161 atoms): 1,670 s on 16 vCPUs (Intel Xeon).", "a search for a step's saddles with the learned potential PET-MAD (161 atoms): 3,164 s on 16 vCPUs (Intel Xeon).", "rev-vdW-DF2 search for a saddle and its ends in our DFT code, with the learned potential PET-MAD choosing the steps, 2 runs (161 atoms): 858 to 3,695 s each on 16 vCPUs (AMD EPYC, Intel Xeon).", "rev-vdW-DF2 relaxation of a slab in our DFT code (138 atoms): 83 s on 16 vCPUs (AMD EPYC).", "rev-vdW-DF2 single point on a slab in our DFT code, with a search for lower electronic states, 3 runs (138 to 161 atoms): 58 to 1,204 s each on 16 vCPUs (AMD EPYC, Intel Xeon).", "r²SCAN+rVV10 single point on a slab in our DFT code, with a search for lower electronic states, 2 runs (138 to 161 atoms): 311 to 1,109 s each on 16 vCPUs (AMD EPYC, Intel Xeon).", "optB88-vdW single point on a slab in our DFT code, with a search for lower electronic states, 2 runs (138 to 161 atoms): 136 to 238 s each on 16 vCPUs (Intel Xeon).", "RPBE single point on a slab in our DFT code, with a search for lower electronic states, 2 runs (138 to 161 atoms): 108 to 166 s each on 16 vCPUs (AMD EPYC, Intel Xeon).", "searches for saddles and their ends with a learned potential, and not DFT (161 atoms): 15 s on one shared H100.", "rev-vdW-DF2 force constants of an adsorbate by finite differences in our DFT code, 4 runs (161 atoms): 1,199 to 2,473 s each on 16 vCPUs (AMD EPYC, Intel Xeon)."]}